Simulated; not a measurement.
{"formula": "La4TiN5", "space_group": "I4", "property": "optical response and colour of a metal", "method": {"name": "r²SCAN", "program": "dft", "known_error": "In our tests on 21 metals, its reflectance near 633 nm missed the measured one by 4 percentage points in the median, but by 19 to 28 in copper, TiN and AuAl₂, and in an earlier test by 38 in VN."}, "notes": ["The spectrum is that of independent particles, without local fields or spin–orbit coupling. The free electrons' damping isn't calculated, but taken as 0.1 eV. The transitions between bands are smeared by 0.1 eV, and their lifetimes, which would smooth peaks and dips, are left out.", "A reflectance is a flat surface's at normal incidence, and the colour is that of its mirror reflection in daylight. They and ε are means over polarisations. The film is free-standing and has that mean ε, and the sunlight is AM1.5G. The sphere is far smaller than the wavelength, and a value for a range is a mean over photon energy.", "r²SCAN misplaces the f levels of La, so the transitions from or to them are unreliable.", "The lowest plasmon is taken as the first energy at which ε₁ rises through zero with an ε₂ under 2, or under 5 if that zero is sharp. The strongest peak of energy loss can lie far higher."], "structure": {"cell": {"a": 7.928, "c": 5.337}, "sites": [["La", "8c", 0.1098, 0.3004, 0], ["Ti", "2a", 0, 0, 0.4432], ["N", "2a", 0, 0, 0.098], ["N", "8c", 0.0879, 0.2634, 0.4995]], "relaxed_in": "r²SCAN", "starting_structure": "a calculated one from the Alexandria database"}, "values": {"unscreened_plasma_energy_of_free_electrons_eV": 2.64, "least_unscreened_plasma_energy_over_polarisations_eV": 2.42, "polarisation_of_plasmon_and_onset": "along c", "lowest_plasmon_eV": 1.15, "interband_onset_eV": null, "width_of_clear_window_above_plasmon_eV": 0.64, "reflectance_percent": {"450 nm": 27, "550 nm": 24, "633 nm": 22, "650 nm": 22}, "permittivity_at_633_nm": {"ε1": 6.8, "ε2": 2.7}, "interband_ε2": {"0.5 eV": 13, "0.75 eV": 4.0, "1 eV": 1.3, "1.25 eV": 1.9, "1.5 eV": 2.5, "2 eV": 2.6, "3 eV": 4.8, "5 eV": 7.3}, "colour_CIELAB": {"L*": 56, "a*": -1, "b*": -4, "C*": 4}, "sunlight_absorbed_by_an_opaque_piece_percent": 71, "daylight_through_a_10_nm_film_percent": 66, "width_of_hyperbolic_range_eV": 0.0, "absorption_of_a_small_sphere_in_water_um2_per_um3": {"400 to 700 nm": 6.7, "700 to 1350 nm": 9.2}, "mean_interband_ε2_from_800_to_2500_nm": 3.3}, "ground_state": {"method": "r²SCAN", "program": "dft", "energy_above_hull_meV_per_atom": 102, "magnetic_order": "none"}, "notes_on_the_results": {"notes": ["The free electrons' plasma energy is 2.64 eV (2.4 across c and 3.0 along c). The plasmon is given for light polarised along c, where the crystal conducts best. With the transitions between bands, the lowest plasmon lies at 1.15 eV, where that polarisation's ε₁ rises through zero and ε₂, with the free electrons' part, is 0.96. By axis, the lowest plasmons are: 1.01 eV across c and 1.15 eV along c.", "Up to 8 eV, the mean ε₂ of the transitions between bands has a local peak of 8.7 at 4.6 eV. For light polarised along c, the ε₂ of the transitions between bands is already over 1 at 0.3 eV, the lowest energy that is looked at, so no onset is given. But it falls under 1 higher up. Counting only energies below 5 eV, it stays there longest from 0.91 eV, and that stretch ends at 1.79 eV. It stays under 1 from the plasmon up to 1.79 eV, which is a clear window of 0.64 eV.", "At 633 nm, depending on the polarisation, it reflects 23% across c and 20% along c, a contrast of 4 points by the unrounded values.", "Between 0.5 and 5 eV, a small sphere of it in water absorbs with its most prominent peak at 0.98 eV, where its cross-section for each volume is 34 μm² per μm³ and ε is −3.5 + 1.6i for the polarisation that absorbs most. The sphere's plasmon needs ε₁ near −3.5 and a small ε₂.", "From 1.01 eV to 1.14 eV, ε₁ is negative for one polarisation and positive for another, and that is the widest of several such stretches. But to count as hyperbolic it has to be larger in size than ε₂ in both, and no such range is 0.05 eV wide. Within that stretch it comes nearest at 1.08 eV, where ε is 1.9 + 1.9i across c and −1.3 + 1.1i along c."]}, "run_times": {"this_property": ["r²SCAN single point with independent-particle optics (10 atoms, 360 k-points, 146 bands, k·p interpolation between the k-points): 2.3 min on 4 vCPUs (Intel Xeon)."]}}